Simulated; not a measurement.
{"formula": "Zr", "space_group": "Im-3m", "property": "phonon-limited electrical resistivity", "method": {"name": "An attempt at harmonic phonons and their coupling to the electrons by linear response in r²SCAN, without spin–orbit coupling", "program": "dft", "known_error": "In our tests, several metals that have been made had an imaginary phonon in PBEsol, and of the 48 that didn't, three had one in r²SCAN."}, "notes": ["The remaining notes are on the crystal's structure and ground state.", "A real form can lie above another if it is made at high pressure or temperature. DFT can also misrank two forms, as r²SCAN puts rutile above anatase, and hcp Co above bcc."], "values": {"resistivity_300K_microohm_cm": null}, "structure": {"cell": {"a": 3.579}, "sites": [["Zr", "2a", 0, 0, 0]], "relaxed_in": "r²SCAN", "starting_structure": "a calculated one from the Materials Project"}, "ground_state": {"method": "r²SCAN", "program": "dft", "energy_above_hull_meV_per_atom": 131, "magnetic_order": "none"}, "notes_on_the_results": {"notes": ["No value is given. In r²SCAN it has an imaginary harmonic phonon, of 5.4i meV at q = (0.2, 0.2, 0) in the reciprocal axes of the cell that is given. The crystal may distort, or be held by its atoms' own motion, or the functional may be wrong. In that phonon, Zr has 100% of the atoms' mean square displacement. Of the mean square motion between Zr and its nearest neighbours (Zr), nearly all is across the bonds. The run stops at the first phonon past about 2.5i meV, so any that it hadn't reached may be more strongly imaginary.", "The remaining notes are on the crystal's structure and ground state.", "Another structure of this formula, a measured one (COD 9008523) in space group P6_3/mmc, lies 119 meV per atom below the crystal."]}, "run_times": {"this_property": ["r²SCAN single point (1 atom, 8×8×8 k-mesh): 5 s on 4 vCPUs (AMD EPYC).", "r²SCAN relaxation, 2 runs (1 atom, 4 steps): 6 s (16×16×16 k-mesh) and 10 s (21×21×21 k-mesh) on 4 vCPUs (AMD EPYC).", "r²SCAN DFPT electron–phonon coupling with its ground state, Boltzmann resistivity and Eliashberg equations, stopped early after an imaginary phonon (1 atom, 15×15×15 k-mesh, 5×5×5 q-mesh): 39 s on 16 vCPUs (AMD EPYC).", "Together these used 12 vCPU-minutes."]}}